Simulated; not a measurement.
{"formula": "BaY(PO4)2", "space_group": "C2/m", "property": "refractive index and optical absorption", "method": {"name": "r²SCAN by independent particles, moved to HSE06's gap, without excitons, local fields, phonons or spin–orbit coupling", "program": "dft", "known_error": "We have no test on magnets, and in our tests on 54 other crystals with direct gaps over 1.2 eV, it missed the refractive index measured below the gap by 3% on average."}, "notes": ["The onsets share the error of HSE06's gap. We have no test on such magnets, and in our tests on 44 magnetic insulators of 3d metals HSE06 missed the measured gap by 0.7 eV on average.", "Coordinates of k are in the reciprocal axes of the conventional cell.", "The remaining notes are on the crystal's structure and ground state.", "Where the moments lie on non-metals, the gap in r²SCAN can be far narrower than a hybrid functional's.", "r²SCAN can choose the wrong magnetic order, or give one to a crystal that really has none."], "caution": "Some of these results are doubtful; see the notes after them.", "structure": {"cell": {"a": 9.382, "b": 5.444, "c": 7.504, "beta": 95.67}, "sites": [["Ba", "2a", 0, 0, 0], ["Y", "2c", 0, 0, 0.5], ["P", "4i", 0.3462, 0, 0.7564], ["O", "4i", 0.183, 0, 0.7182], ["O", "4i", 0.3731, 0, 0.9666], ["O", "8j", 0.0887, 0.2679, 0.3155]], "relaxed_in": "r²SCAN", "starting_structure": "a calculated one from the Alexandria database"}, "values": {"refractive_index_at_long_wavelengths": 1.84, "electronic_permittivity": 3.38, "refractive_index_at_589_nm": 2.68, "refractive_index_at_589_nm_by_polarisation": {"along b": 1.69, "at 30° from c": 1.7, "at 35° from a": 3.98}, "birefringence_at_long_wavelengths": 0.575, "birefringence_at_589_nm": 2.298, "abbe_number": null, "onset_of_direct_absorption_at_1_per_μm_eV": 2.11, "onset_above_band_gap_eV": 0.28, "onset_of_direct_absorption_at_10_per_μm_eV": 2.18, "direct_absorption_at_589_nm_per_μm": 0.94, "efficiency_of_an_ideal_solar_cell_0.5_μm_thick_by_direct_absorption_percent": 16.5}, "ground_state": {"method": "r²SCAN", "program": "dft", "energy_above_hull_meV_per_atom": 127, "magnetic_order": "ferromagnetic", "kind_of_order_is_decided_in_this_method": false}, "notes_on_the_results": {"notes": ["Every transition is moved up by 1.05 eV, which makes the least direct gap 1.97 eV, as in HSE06. The band gap in HSE06 is 1.83 eV, and without phonons nothing is absorbed between the two.", "The transition across r²SCAN's least direct gap, at the zone-boundary point k = (0, 0, 0.5), is forbidden or nearly so: its Kane energy 2|p|²/m is under 0.01 eV. No transition at that point up to 3.0 eV higher has a mean Kane energy of 1 eV.", "Some polarisation reaches 1 per μm at 2.01 eV, and at 2.42 eV all of them do, a spread of 0.41 eV. The first polarisation lies along b and the last at 28° from c, 90° apart.", "Up to 9 eV, the mean ε₂, smoothed by 0.1 eV, has peaks of 6.4 at 2.3 eV and 0.84 at 3.9 eV.", "Light of 589 nm lies above the direct gap, so the index there is the real part of a complex one, which we haven't tested and which can change fast with the wavelength. The mean index doesn't rise from 656 nm to 486, where it is 2.21 and 1.04, so it has no Abbe number.", "Sunlight (AM1.5G) offers 18.8 mA/cm² above the band gap of 1.83 eV, of which a film 500 nm thick on a mirror, with no reflection at its front, absorbs 11.8 by direct transitions. With only the radiative loss of a perfect absorber with that gap, a film's efficiency would be 16.5%. That is as uncertain as the absorption near the edge.", "The shift exceeds the gap that it corrects, so the strength of the absorption near the edge is uncertain. Where that absorption is strong, the index is uncertain too, even at long wavelengths. In a magnet one shift for all transitions is crude, and those within an ion's own shell, which colour many such crystals, are missing. Local fields, which are strong in a molecule or a molecular ion, would lower the index most along its bonds, and can halve the birefringence.", "The remaining notes are on the crystal's structure and ground state.", "The crystal's relaxation began in space group P-3m1 with 12 atoms in the primitive cell, and didn't keep that symmetry.", "The magnetic order is undecided, since the lowest states are too close to rank with confidence.", "The gap depends on the order: in r²SCAN and on the same k-points, another state, with opposed spins and no net moment, has a gap that is 0.16 eV wider."]}, "run_times": {"this_property": ["HSE06 single point with band energies (12 atoms, 48 k-points, bands at 4 k-points, spin-polarised): 26 s on 16 vCPUs (AMD EPYC).", "r²SCAN single point with independent-particle optics (12 atoms, 196 k-points, 90 bands, k·p interpolation between the k-points, spin-polarised): 51 s on 16 vCPUs (AMD EPYC).", "r²SCAN single point with independent-particle optics (12 atoms, 196 k-points, 1 k-point for the optics, 27 empty bands, spin-polarised): 20 s on 16 vCPUs (AMD EPYC).", "Together these used 26 vCPU-minutes."]}}